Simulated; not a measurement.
{"formula": "Ag6Ga5Al", "space_group": "C2/m", "property": "orbital make-up of the electronic states", "method": {"name": "r²SCAN, with Löwdin's projections of the states", "program": "our DFT code", "known_error": "In our tests on 61 crystals, our DFT code and VASP agreed within 0.05 eV on a centre and 1 point on a share nine times in ten, but another choice of orbitals often changes a share by 10 to 60% of itself, and typically moves a centre by 0.1 eV, or by 0.3 for an early metal's d and 0.7 for a metal's p."}, "notes": ["Our DFT code projects the states on free atoms' orbitals, made orthogonal by Löwdin's method, and our own script averages over energy, so counts and shares are approximate.", "A shell's centre is the mean energy of the middle 80% of its filled states, over all its element's atoms, and its marks are the means around their 10% and 90% points. Its count includes its share of the bonds, so a formally empty shell has one too.", "Energies are from the Fermi level, and states are counted down to −12 eV, or −17 for Ga 4s, Ga 4p and Al 3p. A shell may have gaps between its marks, so its centre is a mean and needn't be a level. Weight in a distant band can pull a mark far out, and the centre too.", "Densities of states are of both spins, and are converged to about 5%, except beside narrow peaks and in dips. Those at the Fermi level are averaged over about 0.1 eV, so beside a steep edge they take in its tail.", "The rest of the states lies in shells that aren't named, such as most elements' outer s, or in no orbital, as between the atoms. Most metals' empty p shells aren't projected on, so their neighbours' counts and shares take in part of that weight."], "values": {"filled_shells": {"Ag 4d": {"electrons_per_atom": 9.8, "centre_eV": -5.4, "lower_mark_eV": -6.6, "upper_mark_eV": -4.1}, "Ga 4s": {"electrons_per_atom": 1.3, "centre_eV": -6.04, "lower_mark_eV": -9.8, "upper_mark_eV": -1.2}, "Ga 4p": {"electrons_per_atom": 2.2, "centre_eV": -3.92, "lower_mark_eV": -8.3, "upper_mark_eV": -0.6}, "Al 3p": {"electrons_per_atom": 2.2, "centre_eV": -4.08, "lower_mark_eV": -8.5, "upper_mark_eV": -0.7}}, "states_at_the_fermi_level_per_eV_per_atom": 0.31, "mean_states_per_eV_per_atom_in_ranges_from_the_fermi_level": {"−1.5 to 0 eV": 0.32, "−0.3 to 0 eV": 0.32, "0 to 0.3 eV": 0.32, "0 to 1.5 eV": 0.29}, "shares_at_the_fermi_level_percent": {"Ga 4p": 46, "Ga 4s": 15, "Ag 4d": 10, "Al 3p": 9, "the rest": 19}, "states_at_the_fermi_level_per_eV_per_atom_of_its_element": {"Ag 4d": 0.062, "Ga 4s": 0.11, "Ga 4p": 0.34, "Al 3p": 0.33}}, "structure": {"cell": {"a": 9.146, "b": 8.673, "c": 5.254, "beta": 102.35}, "sites": [["Ag", "4i", 0.2529, 0, 0.7414], ["Ag", "8j", 0.2467, 0.3344, 0.752], ["Ga", "2a", 0, 0, 0], ["Ga", "4g", 0, 0.3327, 0], ["Ga", "4h", 0, 0.1666, 0.5], ["Al", "2d", 0, 0.5, 0.5]], "relaxed_in": "r²SCAN", "starting_structure": "a calculated one from the Alexandria database"}, "ground_state": {"method": "r²SCAN", "program": "our DFT code", "energy_above_hull_meV_per_atom": 69, "magnetic_order": "none"}, "notes_on_the_results": {"notes": ["Within 1.5 eV of the Fermi level the density of states, per eV and atom and averaged over about 0.1 eV, is highest (0.35) at −1.20 eV. Within 1.5 eV of the Fermi level it is lowest (0.28) at +0.70 eV."]}, "run_times": {"this_property": ["Our DFT code, r²SCAN single point with density of states (12 atoms, 252 k-points, 1,573-point k-mesh for the density of states): 62 s on 16 vCPUs (Intel Xeon)."]}}